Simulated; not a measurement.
{"formula": "Cs2Pd(SO4)2", "space_group": "P-1", "property": "electric field gradients and quadrupole couplings", "method": {"name": "r²SCAN", "program": "dft", "known_error": "In our tests on 74 crystals, 83 quadrupole couplings of various elements lay typically 10% from the measured ones, and within 25% four times in five, though small ones can be far off."}, "notes": ["The gradients are for atoms at rest. Vzz is the tensor's principal value of largest size. A coupling is the size of eQVzz/h, for the isotope's tabulated quadrupole moment Q (Stone, IAEA, INDC(NDS)-0833, 2021). A site's number counts its element's sites in the structure's order.", "The remaining notes are on the crystal's structure and ground state.", "In our tests on compounds of Rh, Ir, Pd, Pt or Au with oxygen or a halogen, the gap in r²SCAN was typically 30 to 50% narrower than HSE06's, which may itself be too wide."], "caution": "Some of these results are doubtful; see the notes after them.", "structure": {"cell": {"a": 4.911, "b": 7.858, "c": 7.591, "alpha": 74.18, "beta": 77.26, "gamma": 66.36}, "sites": [["Cs", "2i", 0.386, 0.3235, 0.2908], ["Pd", "1a", 0, 0, 0], ["S", "2i", 0.4155, 0.2274, 0.8034], ["O", "2i", 0.2154, 0.1783, 0.9767], ["O", "2i", 0.2662, 0.4216, 0.7069], ["O", "2i", 0.3202, 0.7687, 0.1261], ["O", "2i", 0.5097, 0.089, 0.6878]], "relaxed_in": "r²SCAN", "starting_structure": "a guess, made by putting other elements into another crystal's structure, and relaxing or resizing it with learned potentials"}, "values": {"sites": {"Cs": {"Vzz_1e21_V_per_m2": -6.73, "asymmetry": 0.97, "isotope": "133Cs", "quadrupole_coupling_size_MHz": 0.558, "highest_NQR_line_MHz": 0.107}, "Pd": {"Vzz_1e21_V_per_m2": null}, "S": {"Vzz_1e21_V_per_m2": -2.98, "asymmetry": 0.75, "isotope": "33S", "quadrupole_coupling_size_MHz": 5.01, "highest_NQR_line_MHz": 2.73}, "O1": {"Vzz_1e21_V_per_m2": 14.5, "asymmetry": 0.65, "Vzz_axis": "at 13° to its shortest bond (to S)", "isotope": "17O", "quadrupole_coupling_size_MHz": 8.97, "highest_NQR_line_MHz": 2.52}, "O2": {"Vzz_1e21_V_per_m2": 12.9, "asymmetry": 0.08, "Vzz_axis": "towards a neighbouring S", "isotope": "17O", "quadrupole_coupling_size_MHz": 7.95, "highest_NQR_line_MHz": 2.38}, "O3": {"Vzz_1e21_V_per_m2": 14.0, "asymmetry": 0.53, "Vzz_axis": "at 12° to its shortest bond (to S)", "isotope": "17O", "quadrupole_coupling_size_MHz": 8.69, "highest_NQR_line_MHz": 2.49}, "O4": {"Vzz_1e21_V_per_m2": 12.7, "asymmetry": 0.1, "Vzz_axis": "towards a neighbouring S", "isotope": "17O", "quadrupole_coupling_size_MHz": 7.85, "highest_NQR_line_MHz": 2.35}}}, "ground_state": {"method": "r²SCAN", "program": "dft", "energy_above_hull_meV_per_atom": 0, "magnetic_order": "none"}, "notes_on_the_results": {"notes": ["In 10²¹ V/m², Vzz comes out as −20.7 (asymmetry 0.12) at Pd. That isn't given as a value, since it's what is left of large parts that cancel, on which our codes have disagreed.", "By Löwdin's projections, O1's p orbital along the axis of Vzz holds 1.42 electrons, and the two across it 1.77 each on average; O2's p orbital along the axis of Vzz holds 1.44 electrons, and the two across it 1.76 each on average; O3's p orbital along the axis of Vzz holds 1.42 electrons, and the two across it 1.76 each on average. These counts move charge from anions to cations, so they compare only between sites with like neighbours, and to about 0.03 electron. In our tests such counts followed large changes of a gradient, but not always those of about 10%.", "Where the asymmetry is near 1, Vzz's sign and axis say little.", "The remaining notes are on the crystal's structure and ground state.", "The crystal's relaxation moved far from the starting structure."]}, "run_times": {"this_property": ["r²SCAN single point with electric field gradients (13 atoms, 168 k-points): 12 s on 16 vCPUs (Intel Xeon).", "r²SCAN single point (13 atoms, 168 k-points): 16 s on 16 vCPUs (Intel Xeon).", "Together these used 7.5 vCPU-minutes."]}}